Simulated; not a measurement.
{"formula": "CeP2", "space_group": "P2_1/c", "property": "magnetic ground state among collinear orders", "method": {"name": "r²SCAN", "program": "dft", "known_error": "On compounds of Ce, Yb and the actinides in our tests, it told rightly whether a magnet has a net moment or is an antiferromagnet in 29 of 41, and gave moments to 30 of 43 that have no magnetic order."}, "notes": ["The moments are spins alone, and a site's is that within a sphere whose radius is about 0.4 of its atom's shortest bond.", "The polarisation is averaged over about 0.1 eV.", "r²SCAN leaves the 4f electron of trivalent Ce at the Fermi level, which can make an insulator a metal. A partly filled 4f shell has several states in r²SCAN, and a calculation can end in one that is up to 0.1 eV per atom above the lowest.", "r²SCAN can give a metal moments that are too large, or that the real one lacks, and can choose the wrong order.", "The moment on Ce is the spin alone, without the orbital moment, which opposes the spin and is usually larger."], "caution": "Some of these results are doubtful; see the notes after them.", "values": {"magnetic_order": "ferromagnetic", "kind_of_order_is_decided_in_this_method": false, "net_moment_μB_per_formula_unit": 0.97, "magnetisation_T": 0.17, "site_moments_μB": {"Ce": 0.9}, "spin_polarisation_at_fermi_level_percent": 79, "list_of_orders": [{"order": "parallel spins", "energy_meV_per_magnetic_atom": 0}, {"order": "spins opposed in 1/3 of the Ce–Ce pairs at 3.92 Å, none at 4.08 Å and none at 4.51 Å", "energy_meV_per_magnetic_atom": 2.0}, {"order": "spins opposed in 1/3 of the Ce–Ce pairs at 3.92 Å, all at 4.08 Å and all at 4.51 Å", "energy_meV_per_magnetic_atom": 3.8}, {"order": "spins opposed in 1/3 of the Ce–Ce pairs at 3.92 Å, none at 4.08 Å and all at 4.51 Å", "energy_meV_per_magnetic_atom": 4.2}, {"order": "spins opposed in all of the Ce–Ce pairs at 3.92 Å, none at 4.08 Å and all at 4.51 Å", "energy_meV_per_magnetic_atom": 7.0}]}, "structure": {"cell": {"a": 4.082, "b": 6.567, "c": 10.144, "beta": 105.96}, "sites": [["Ce", "4e", 0.0798, 0.1837, 0.3598], ["P", "4e", 0.307, 0.6223, 0.4526], ["P", "4e", 0.4672, 0.1606, 0.6648]], "relaxed_in": "r²SCAN", "starting_structure": "a calculated one from the Materials Project"}, "ground_state": {"method": "r²SCAN", "program": "dft", "energy_above_hull_meV_per_atom": 1}, "notes_on_the_results": {"notes": ["By their coarse meshes of k-points, the list's energies can be several meV off.", "The magnetic order is undecided, since the lowest states are too close to rank with confidence. One of them has opposed spins and no net moment, and the values are for another.", "This is the lowest state found from 14 collinear starts. The list's distances and energies, per Ce, are from rougher runs with fewer k-points, on the structure relaxed from parallel spins. With the full k-points, and relaxed only where that promised a gain, the best other state lies 2.0 meV per Ce higher. The list leaves out further states, from +4.2 up.", "It isn't a half-metal: the minority spin has a gap of 0.19 eV, but the Fermi level lies 0.24 eV above it."]}}